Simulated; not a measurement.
{"formula": "Mo3Ir5", "space_group": "Amm2", "property": "optical response and colour of a metal", "method": {"name": "r²SCAN", "program": "dft", "known_error": "In our tests on 21 metals, its reflectance near 633 nm missed the measured one by 4 percentage points in the median, but by 19 to 28 in copper, TiN and AuAl₂, and in an earlier test by 38 in VN."}, "notes": ["The spectrum is that of independent particles, without local fields or spin–orbit coupling. The free electrons' damping isn't calculated, but taken as 0.1 eV. The transitions between bands are smeared by 0.1 eV, and their lifetimes, which would smooth peaks and dips, are left out.", "A reflectance is a flat surface's at normal incidence, and the colour is that of its mirror reflection in daylight. They and ε are means over polarisations. The film is free-standing and has that mean ε, and the sunlight is AM1.5G. The sphere is far smaller than the wavelength, and a value for a range is a mean over photon energy. The dip is the lowest clear local minimum from 390 to 750 nm, and its place is only rough.", "The lowest plasmon is taken as the first energy at which ε₁ rises through zero with an ε₂ under 2, or under 5 if that zero is sharp."], "values": {"unscreened_plasma_energy_of_free_electrons_eV": 4.31, "least_unscreened_plasma_energy_over_polarisations_eV": 4.07, "polarisation_of_plasmon_and_onset": "none, as they are those of the mean ε", "lowest_plasmon_eV": null, "interband_onset_eV": null, "reflectance_percent": {"450 nm": 63, "550 nm": 61, "633 nm": 62, "650 nm": 62}, "permittivity_at_633_nm": {"ε1": 8.7, "ε2": 41}, "dip_in_reflectance": {"wavelength_nm": 550, "reflectance_percent": 60}, "interband_ε2": {"0.5 eV": 96, "0.75 eV": 76, "1 eV": 49, "1.25 eV": 40, "1.5 eV": 40, "2 eV": 40, "3 eV": 35, "5 eV": 14}, "colour_CIELAB": {"L*": 83, "a*": 1, "b*": -1, "C*": 2}, "sunlight_absorbed_by_an_opaque_piece_percent": 36, "daylight_through_a_10_nm_film_percent": 10, "width_of_hyperbolic_range_eV": 0.0, "absorption_of_a_small_sphere_in_water_um2_per_um3": {"400 to 700 nm": 6.5, "700 to 1350 nm": 3.0}, "mean_interband_ε2_from_800_to_2500_nm": 58}, "structure": {"cell": {"a": 4.4, "b": 5.498, "c": 9.62}, "sites": [["Mo", "2a", 0, 0, 0], ["Mo", "2a", 0, 0, 0.4964], ["Mo", "2b", 0.5, 0, 0.6659], ["Ir", "2b", 0.5, 0, 0.1656], ["Ir", "4d", 0, 0.2468, 0.2449], ["Ir", "4e", 0.5, 0.2475, 0.914]], "relaxed_in": "r²SCAN", "starting_structure": "a calculated one, made by putting other elements into a structure from the Materials Project or the Crystallography Open Database and relaxing it with the learned potential PET-OMat"}, "ground_state": {"method": "r²SCAN", "program": "dft", "energy_above_hull_meV_per_atom": 3, "magnetic_order": "none"}, "notes_on_the_results": {"notes": ["The free electrons' plasma energy is 4.31 eV (4.4 along a, 4.1 along b and 4.4 along c). The mean ε₁ first rises through zero at 1.01 eV, but with an ε₂ of 51 that is too damped to count as a plasmon. The mean ε has no plasmon up to 24 eV.", "The mean ε₂ of the transitions between bands is already over 1 at 0.3 eV, the lowest energy that is looked at, so no onset is given.", "At 633 nm, by axis, ε is −0.85 + 43i along a, 11 + 44i along b and 16 + 35i along c. Depending on the polarisation, it reflects 65% along a, 63% along b and 58% along c, a contrast of 7 points.", "The absorption of a small sphere of it in water has no strong, clear peak between 0.5 and 5 eV, but rises to 32 μm² per μm³ by 5 eV. The sphere's plasmon needs ε₁ near −3.5 and a small ε₂.", "From 2.43 eV to 3.37 eV, ε₁ is negative for one polarisation and positive for another, and that is the widest of several such stretches. But to count as hyperbolic it has to be larger in size than ε₂ in both, and no such range is 0.05 eV wide. Within that stretch it comes nearest at 2.99 eV, where ε is −4.6 + 33i along a, −4.2 + 35i along b and 5.1 + 37i along c."]}, "run_times": {"this_property": ["r²SCAN single point with independent-particle optics (8 atoms, 504 k-points, 77 empty bands): 41 min on 4 vCPUs (AMD EPYC)."]}}